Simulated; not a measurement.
{"formula": "Co2B", "space_group": "Pnma", "property": "magnetocrystalline anisotropy and orbital moments", "method": {"name": "r²SCAN with spin–orbit coupling, in the projected form, by second variation, summed by tetrahedra, without the spins' canting", "program": "dft", "known_error": "On 20 ferromagnetic metals in our tests, given their measured structures and orders, it had the measured easy direction for 16 and the anisotropy constant within a factor of two for 10, but another order can reverse its sign. r²SCAN has no unique form for spins that can tilt. On 60 random magnets with small cells, in the DFT code but with smearing, older PAW data and coarser k-meshes, the spin–orbit part in its multicollinear form, which we trust less, differed from the projected form's by a median of 21%, and had the other sign for 6."}, "notes": ["The anisotropy field is 2K/M, the magnetic hardness is √(K/μ₀M²), and the bound on the energy product is for a coercivity as large as that field.", "The anisotropy is for 0 K, and includes the dipolar energy. We haven't tested the orbital moments against measurements.", "An element's sites are numbered as they come in the structure.", "The remaining notes are on the crystal's structure and ground state.", "r²SCAN puts the magnetic metals Cr, Fe and Co too low in energy beside many of their compounds, so one that has been made can seem unstable, most of all where that element is among its competing phases.", "r²SCAN can give a metal moments that are too large, or that the real one lacks, and can choose the wrong order."], "caution": "The crystal's structure or ground state is in some doubt; see the notes after the results.", "structure": {"cell": {"a": 5.15, "b": 3.302, "c": 6.127}, "sites": [["Co", "4c", 0.02, 0.25, 0.1723], ["Co", "4c", 0.1489, 0.25, 0.5659], ["B", "4c", 0.2534, 0.25, 0.8847]], "relaxed_in": "r²SCAN", "starting_structure": "a calculated one from the Alexandria database"}, "values": {"anisotropy_constant_MJ_per_m3": 0.73, "anisotropy_energy_meV_per_magnetic_atom": 0.059, "easy_axis": "b", "hard_axis": "a", "direction_is_clear_of_the_k_point_error": true, "anisotropy_field_T": 1.9, "magnetic_hardness_parameter": 0.97, "bound_on_the_energy_product_kJ_per_m3": 192, "spin_magnetisation_T": 0.98, "orbital_moments_μB": {"spins along b": {"Co1": 0.062, "Co2": 0.043}, "spins along c": {"Co1": 0.059, "Co2": 0.038}}}, "measured": ["Measured on Co2B (I4/mcm): saturation moment per atom 0.507 μB (printed per 3d atom).", "Measured on Co2B (I4/mcm): saturation moment per atom 0.5222 μB (single crystal, easy-axis spontaneous magnetization from Arrott-Belov plots)."], "ground_state": {"method": "r²SCAN", "program": "dft", "energy_above_hull_meV_per_atom": 104, "magnetic_order": "ferromagnetic"}, "notes_on_the_results": {"notes": ["Spin–orbit coupling is added to the collinear state by second variation. In r²SCAN the spin moments within atomic spheres are Co1 1.46, Co2 0.95, B −0.09 μB.", "The easiest direction is b. Spins along c cost 0.059 meV per magnetic atom more, and along a, the hardest, 0.069. The barrier between the first two is K = 0.73 MJ/m³, to within about 0.02 from the k-points and how they are summed.", "In meV per magnetic atom, the energy along c less that along b is made of +0.063 from spin–orbit coupling in second variation with smearing, −0.002 from removing the smearing and −0.002 from the dipolar fields between the atoms (without a sample's shape). Half the change in each element's spin–orbit energy is Co +0.063, B +0.000. That splits what two elements cause together equally between them, and would add up to the first part if second order were exact.", "Orbital moments are means over a site's atoms, projected on orthogonalised (Löwdin) atomic orbitals, in second variation, and positive where parallel to the atom's spin.", "The dipolar part is summed over the spin density of the run without spin–orbit coupling. It leaves out each atom's field on itself, taking an atom to be all the points that lie nearest to it.", "In its projected form, r²SCAN sees the spin density only along the direction that is being tested, so a tilt of the spins away from that direction has no exchange field. Symmetry lets the spins cant when they lie along some of these directions. The projected form leaves out the energy of that canting, which can exceed the whole anisotropy, and reverse its sign.", "The finest k-mesh has 3,456 points. The directions' energies are summed on it by tetrahedra, which have no smearing but converge more slowly with the k-mesh. The density, the spin and orbital moments and the elements' shares have a Gaussian smearing of 0.1 eV. The PAW data and the cutoff, of 561 eV, are the defaults of the DFT code.", "The remaining notes are on the crystal's structure and ground state.", "Another structure of this formula, a measured one (COD 1511063) in space group I4/mcm, lies 95 meV per atom below the crystal."]}, "run_times": {"this_property": ["r²SCAN single point (12 atoms, 432 k-points, spin-polarised): 33 s on 4 vCPUs (Intel Xeon).", "NumPy and SciPy, dipolar sum over the spin density: 4 s on 4 vCPUs (Intel Xeon).", "r²SCAN single point with force-theorem magnetic anisotropy, continued from the converged state (12 atoms, 432 k-points, 3,456-point k-mesh for the non-self-consistent bands, spin-polarised): 6.1 min on 4 vCPUs (Intel Xeon).", "Together these used 27 vCPU-minutes."]}}